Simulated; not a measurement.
{"what": "the N 1s and Si 2p XPS lines at a defect", "defect": "interstitial H", "place": "0.9 Å into the amorphous Si₃N₄ from interface 2, the N face, (000-1), of GaN under Si₃N₄", "stack": "Si₃N₄ on the polar faces of GaN", "series": ["XPS lines: interstitial H in a stack of Si₃N₄ on the polar faces of GaN, by its depth at interface 2, the N face, (000-1), of GaN under Si₃N₄"], "model": "The clean cell has 292 atoms and is 11.5 × 11.5 Å in the plane. It repeats 12 Å of GaN and 11 Å of amorphous Si₃N₄, with no vacuum. In the plane the GaN has r²SCAN's lattice constant (a = 3.184 Å). The film is one small network of about 3.0 g/cm³, which stands in for the glass. 10% of its atoms are H, which its band edges and permittivity leave out. Interface 1 has 13 Ga–N bonds to the film. Interface 2 has seven N–Si bonds to the film, with three threefold N atoms left unbonded to it. Both faces' bonding was chosen by counting electrons, to fill every bond and to offset the crystal's polarisation. In r²SCAN the highest filled level, which lies mostly on N in the film, is 0.4 eV over the channel's valence edge. The cell has one twofold N atom, five fourfold N atoms and one fivefold Si atom. The cell is one of 48 networks that were annealed by switching bonds under a model of springs, with 21 H atoms on chosen sorts of site. The learned potential PET-MAD relaxed the lowest, and r²SCAN chose among eight for a low energy, a clean gap, a small field in the channel and a usual density. The cell was aged until 47 anneals and pushes with PET-MAD proposed nothing that r²SCAN put 0.01 eV lower. r²SCAN then relaxed its atoms and its period. A real interface has many local structures, and this is only one.", "method": "XPS binding energies by ΔSCF in VASP 6.6.1, with plane waves to 420 eV and PAW potentials, in the screened hybrid HSE06, the meta-GGA r²SCAN and the GGA PBEsol, each self-consistent. A binding energy is the total energy with one core electron taken from one atom, less the ground state's, with the atoms held. The valence electrons relax about the hole. The hole is spherical and has no spin, and the other core electrons are frozen, so there are no multiplets, spin–orbit splittings, satellites or widths. The structures were relaxed beforehand in our DFT code's HSE06. The runs have the one k-point (¼, ¼, ¼). The electron leaves the cell, and the hole's periodic images are removed by this study's own solution of Komsa and Pasquarello's model, with the layers' calculated optical permittivities. That leaves a lone hole at its nearest interface, with the thick layer on each side going on for ever, and with any layer of under 8.5 Å between them as it is. No layer has free carriers. The defect has the lowest form that a search found near its site, from starts that were built by rule or proposed by learned potentials. It's named as it was built, and its bonds show what it became. Only a few of the added and near atoms have a hole. Most near ones were picked for a bond to an added atom or for the largest change of their potential in our DFT code, so they aren't typical. Each charge has the spin that a search for lower electronic states found in our DFT code, and keeps it with the hole. Of the charges that stayed at the defect, those given are up to three that HSE06 has lowest as the Fermi level crosses the gap of GaN, with the one at its top, and the neutral one of a bare O vacancy. None under −4 was tried, and those over +4 only for some impurities and added protons. The defect's own images are removed by that model too, with static permittivities, and its cell is lined up with the clean stack at the far atoms. The PAW files are Ga_d, H, N and Si_GW. VASP's warning from BRMIX comes once, as a charged cell's run starts from neutral atoms' densities, and is harmless there. Where mixing didn't settle, a run went on by direct minimisation, and any error from FEXCP is that first try's.", "known_errors": "Against measurements, this study's HSE06 values (r²SCAN's at metals) were off on average by 0.32 eV (28.4%) in 55 shifts of atoms at interfaces or defects (with the right sign in 50 of the 51 of 0.3 eV or more), 0.33 eV (12.1%) in 16 shifts between layers (with the right sign in 16 of the 16 of 0.3 eV or more) and 0.42 eV (42% of a typical shift of 1 eV) in 38 lines counted from another element's or from a metal's Fermi level. Our marks are 25% with nine right signs in ten for each of the first two groups, and 0.5 eV for the third. By those, the first misses. Without GeO₂'s values, whose miss led us to change Ge's PAW file, the first group was 0.29 eV (26.6%) off, and the first misses. 49 more measured values have no calculated one. A measured peak's assignment to a bonding is itself often inferred, and some were measured on another shell, as Ga's and Ge's 3d. Of the shifts in the first two groups, Si's 36 were 0.20 eV (10.8%) off. As a test of the frozen core, HSE06's shifts between gas molecules were set against all-electron ΔSCF in PySCF: N 1s was, on average over 5 shifts, 0.07 eV (2%) off; Si 2p was, on average over 5 shifts, 0.26 eV (12%) too large. In r²SCAN, a cell of twice the area moved six shifts in three clean stacks by up to 0.04 eV (4% of a shift of 1 eV), and a 4 × 4 mesh of k-points by up to 0.01. A shift between two layers includes this model's interface dipole. Its error can only be judged from the band offsets, which have the functional's own error too. In our DFT code's HSE06 its barrier for holes from amorphous Si₃N₄ into GaN, at its (0001) face, is 0.10 eV (23%) over the median of 4 laboratories' measurements, which span 1.6 eV. In our DFT code's HSE06 its barrier for holes from GaN into amorphous Si₃N₄, at its (000-1) face, is 0.51 eV (11% of the latter layer's calculated gap) under the median of 2 laboratories' measurements. Over this study's defects the size checks average 0.02, 0.03 and 0.07 eV at charges 0, ±1 and ±2 (about 9, 3 and 6% of the initial-state changes), though far-reaching forms have none. At ±3 and ±4, where few have one, the correction for the defect's images averages 0.4 eV (25%). No higher charge has one, so those are the least sure. ", "conventions": "A shift is positive where the binding energy is higher, and counts from a layer's mean line in the clean stack: N 1s from that of the GaN and Si 2p from that of the amorphous Si₃N₄. A mean line is that of the layer's regular inner atoms, with their mean initial state and the mean screening of up to three of them. A shift's initial-state part is that of the core's Kohn–Sham level in the ground state, and its final-state part is the rest, which comes from how the hole is screened. Each binding energy is calculated as a difference from the same line in a gas, and put on an absolute scale by the measured N 1s at 405.56 eV in NH₃ (as given in Huang, J. Chem. Theory Comput., 20, 7990, 2024) and Si 2p at 107.3 eV in SiH₄ (as given in Ozaki, arXiv:1607.05544, 2016). A shift uses no measured value. The valence edge of GaN is its bulk's, at the layer's middle in the clean stack, in each functional's own bands, and a crystal's includes spin–orbit coupling. Its distance from this cell's last filled level is our DFT code's, with r²SCAN's for PBEsol. A measurement from the Fermi level is higher by that level's height over the edge. An IAO charge is an atom's charge in our DFT code's intrinsic atomic orbitals, in HSE06, without the hole. Atoms keep their numbers in the clean stack. A depth counts from the plane that divides two layers, which an interface's own atoms can lie on either side of. Interface 1 is the Ga face, (0001), of GaN under Si₃N₄. Interface 2 is the N face, (000-1), of GaN under Si₃N₄. Added atoms follow the last. A change is an atom's binding energy with the defect, less its own in the clean stack. Places in Å count from the defect's centre, with z across the layers. A size check is what a cell of twice the area, relaxed again, would add to a line's initial-state part, going by the potential at that atom in our DFT code's HSE06. The values don't include it.", "mean_lines_of_the_clean_stack": [{"line": "N 1s", "layer": "GaN", "inner_atoms": 45, "of_which_a_hole_counts_in_the_mean": 1, "shift_eV": "the zero", "N 1s binding energy from the valence edge of GaN, eV": {"HSE06": 395.25, "r²SCAN": 395.7, "PBEsol": 396.15}, "standard_deviation_of_their_initial_state_shifts_in_PBEsol_eV": 0.08, "slope_of_the_layer's_initial_state_shifts_along_z_in_PBEsol_eV_per_nm": -0.04, "part of the line that is screening by the other layers, in the continuum model, eV": 0.02}, {"line": "Si 2p", "layer": "amorphous Si₃N₄", "inner_atoms": 28, "of_which_a_hole_counts_in_the_mean": 3, "shift_eV": "the zero", "Si 2p binding energy from the valence edge of GaN, eV": {"HSE06": 100.07, "r²SCAN": 100.55, "PBEsol": 100.65}, "standard_deviation_of_their_initial_state_shifts_in_PBEsol_eV": 0.45, "slope_of_the_layer's_initial_state_shifts_along_z_in_PBEsol_eV_per_nm": 0.22, "part of the line that is screening by the other layers, in the continuum model, eV": -0.03}, {"line": "N 1s", "layer": "amorphous Si₃N₄", "inner_atoms": 38, "of_which_a_hole_counts_in_the_mean": 3, "shift_eV": {"HSE06": 0.13, "r²SCAN": 0.16, "PBEsol": 0.1}, "N 1s binding energy from the valence edge of GaN, eV": {"HSE06": 395.39, "r²SCAN": 395.87, "PBEsol": 396.26}, "standard_deviation_of_their_initial_state_shifts_in_PBEsol_eV": 0.32, "slope_of_the_layer's_initial_state_shifts_along_z_in_PBEsol_eV_per_nm": 0.22, "part of the line that is screening by the other layers, in the continuum model, eV": -0.03}], "the_same_atoms_in_the_clean_stack": [{"atom": "N1", "place": "0.9 Å into the GaN from interface 2", "bonds_angstrom": {"Ga22": 1.846, "Ga17": 1.852, "Ga16": 1.859}, "bond_angles_degrees": [110, 112, 113], "iao_charge": -0.93, "N 1s shift, eV": {"HSE06": -1.17, "r²SCAN": -1.11, "PBEsol": -1.08}, "parts_of_PBEsol's_shift_eV": {"initial_state": -1.16, "final_state": 0.08}}, {"atom": "Si221", "place": "1.4 Å into the amorphous Si₃N₄ from interface 2", "bonds_angstrom": {"N183": 1.774, "N244": 1.803, "N251": 1.837, "N9": 1.886}, "iao_charge": 1.44, "Si 2p shift, eV": {"HSE06": 0.87, "r²SCAN": 0.8, "PBEsol": 0.78}, "parts_of_PBEsol's_shift_eV": {"initial_state": 0.99, "final_state": -0.21}}, {"atom": "N251", "place": "2.8 Å into the amorphous Si₃N₄ from interface 2", "bonds_angstrom": {"Si187": 1.753, "Si221": 1.837, "Si226": 1.846}, "bond_angles_degrees": [109, 120, 124], "iao_charge": -1.05, "N 1s shift, eV": {"HSE06": 0.61, "r²SCAN": 0.61, "PBEsol": 0.55}, "parts_of_PBEsol's_shift_eV": {"initial_state": -0.06, "final_state": 0.61}}], "with_the_defect": [{"charge": "+1", "net_spin_moment_mu_B": 0, "Fermi levels at which our DFT code's HSE06 has it lowest of the charges that stayed at the defect, in eV over the valence edge of GaN where that layer comes nearest, in a gap of 3.21 eV": [0.0], "place": "0.2 Å into the amorphous Si₃N₄ from interface 2", "new_bonds_angstrom": {"N1–H293": 1.02}, "atoms_with_a_hole": [{"atom": "N1", "which": "bonded to the added H", "place": "0.9 Å into the GaN from interface 2", "bonds_angstrom": {"H293": 1.018, "Ga22": 1.929, "Ga17": 1.938, "Ga16": 1.952}, "iao_charge": -0.83, "N 1s shift, eV": {"HSE06": 1.48, "r²SCAN": 1.48, "PBEsol": 1.33}, "parts_of_PBEsol's_shift_eV": {"initial_state": 0.79, "final_state": 0.54}, "change_eV": {"HSE06": 2.65, "r²SCAN": 2.59, "PBEsol": 2.41}, "parts_of_PBEsol's_change_eV": {"initial_state": 1.95, "final_state": 0.46}, "size_check_eV": 0.01}, {"atom": "Si221", "which": "3.5 Å from the defect's centre", "place": "1.4 Å into the amorphous Si₃N₄ from interface 2", "bonds_angstrom": {"N183": 1.767, "N244": 1.797, "N251": 1.827, "N9": 1.907}, "iao_charge": 1.44, "Si 2p shift, eV": {"HSE06": 1.19, "r²SCAN": 1.11, "PBEsol": 1.06}, "parts_of_PBEsol's_shift_eV": {"initial_state": 1.28, "final_state": -0.22}, "change_eV": {"HSE06": 0.32, "r²SCAN": 0.3, "PBEsol": 0.28}, "parts_of_PBEsol's_change_eV": {"initial_state": 0.29, "final_state": -0.01}, "size_check_eV": 0.01}, {"atom": "N251", "which": "3.3 Å from the defect's centre", "place": "2.8 Å into the amorphous Si₃N₄ from interface 2", "bonds_angstrom": {"Si187": 1.752, "Si221": 1.827, "Si226": 1.857}, "bond_angles_degrees": [108, 119, 125], "iao_charge": -1.05, "N 1s shift, eV": {"HSE06": 0.93, "r²SCAN": 0.93, "PBEsol": 0.84}, "parts_of_PBEsol's_shift_eV": {"initial_state": 0.25, "final_state": 0.59}, "change_eV": {"HSE06": 0.32, "r²SCAN": 0.31, "PBEsol": 0.29}, "parts_of_PBEsol's_change_eV": {"initial_state": 0.31, "final_state": -0.02}, "size_check_eV": 0.01}], "near_atoms_angstrom": {"H293": [0.0, 0.0, 0.0], "N1": [-0.05, -0.09, 1.01], "N274": [0.21, 1.94, -1.22], "Ga17": [1.72, 0.39, 1.64], "Ga16": [-1.4, 1.21, 1.55], "Ga22": [-0.46, -1.89, 1.57], "N249": [2.61, 0.61, -1.29], "Si188": [2.0, 2.1, -0.74], "Si187": [-0.31, 1.29, -2.74], "N9": [-3.04, 0.69, 0.59], "N4": [2.1, 2.18, 0.98], "H172": [-1.38, -1.08, -2.7], "N12": [3.01, -0.91, 0.92], "H164": [0.93, -3.15, -0.05], "Si192": [-1.07, 3.03, -0.74], "Si196": [3.07, -0.96, -0.83], "H162": [-2.31, -2.39, -0.09], "N251": [-1.93, 0.62, -2.64], "Si221": [-3.12, 0.95, -1.3]}, "PBEsol's initial-state changes of the near atoms' lines, with no hole, eV": {"N1 1s": 1.95, "N274 1s": 0.55, "Ga17 2p": 0.87, "Ga16 2p": 0.84, "Ga22 2p": 0.92, "N249 1s": 0.36, "Si188 2p": 0.39, "Si187 2p": 0.31, "N9 1s": 0.43, "N4 1s": 0.43, "N12 1s": 0.42, "Si192 2p": 0.34, "Si196 2p": 0.29}}, {"charge": "−1", "net_spin_moment_mu_B": 0, "place": "1.0 Å into the amorphous Si₃N₄ from interface 2", "new_bonds_angstrom": {"Si221–H293": 1.48}, "atoms_with_a_hole": [{"atom": "N1", "which": "2.6 Å from the defect's centre", "place": "0.9 Å into the GaN from interface 2", "bonds_angstrom": {"Ga22": 1.839, "Ga17": 1.84, "Ga16": 1.865}, "bond_angles_degrees": [111, 114, 115], "iao_charge": -0.93, "N 1s shift, eV": {"HSE06": -1.55, "r²SCAN": -1.49, "PBEsol": -1.42}, "parts_of_PBEsol's_shift_eV": {"initial_state": -1.51, "final_state": 0.09}, "change_eV": {"HSE06": -0.38, "r²SCAN": -0.38, "PBEsol": -0.34}, "parts_of_PBEsol's_change_eV": {"initial_state": -0.35, "final_state": 0.01}, "size_check_eV": -0.01}, {"atom": "Si221", "which": "bonded to the added H", "place": "1.3 Å into the amorphous Si₃N₄ from interface 2", "bonds_angstrom": {"H293": 1.478, "N183": 1.794, "N244": 1.893, "N9": 2.018, "N251": 2.077}, "iao_charge": 1.22, "Si 2p shift, eV": {"HSE06": -0.39, "r²SCAN": -0.42, "PBEsol": -0.4}, "parts_of_PBEsol's_shift_eV": {"initial_state": -0.2, "final_state": -0.2}, "change_eV": {"HSE06": -1.26, "r²SCAN": -1.23, "PBEsol": -1.18}, "parts_of_PBEsol's_change_eV": {"initial_state": -1.2, "final_state": 0.02}, "size_check_eV": -0.03}, {"atom": "N251", "which": "2.3 Å from the defect's centre", "place": "3.1 Å into the amorphous Si₃N₄ from interface 2", "bonds_angstrom": {"Si187": 1.689, "Si226": 1.717, "Si221": 2.077}, "bond_angles_degrees": [116, 119, 125], "iao_charge": -1.12, "N 1s shift, eV": {"HSE06": -1.09, "r²SCAN": -1.04, "PBEsol": -1.0}, "parts_of_PBEsol's_shift_eV": {"initial_state": -1.65, "final_state": 0.65}, "change_eV": {"HSE06": -1.7, "r²SCAN": -1.65, "PBEsol": -1.55}, "parts_of_PBEsol's_change_eV": {"initial_state": -1.59, "final_state": 0.04}, "size_check_eV": -0.06}], "near_atoms_angstrom": {"H293": [0.0, 0.0, 0.0], "Si221": [-1.07, 0.96, -0.33], "H172": [0.52, -0.74, -1.99], "H162": [-0.46, -2.08, 0.8], "N251": [-0.01, 0.98, -2.11], "N9": [-1.3, 0.99, 1.68], "N1": [1.79, 0.16, 1.92], "N183": [-2.59, 0.08, -0.72], "Ga16": [0.48, 1.39, 2.4], "N15": [-0.4, -2.11, 1.82], "Si187": [1.58, 1.54, -2.0], "N244": [-0.88, 2.84, -0.37], "N171": [0.86, -1.63, -2.39], "Ga30": [-1.7, -0.76, 2.4], "N274": [2.11, 2.18, -0.46], "Ga22": [1.39, -1.57, 2.4], "Si192": [0.82, 3.22, 0.08]}, "PBEsol's initial-state changes of the near atoms' lines, with no hole, eV": {"Si221 2p": -1.2, "N251 1s": -1.59, "N9 1s": -1.08, "N1 1s": -0.35, "N183 1s": -0.55, "Ga16 2p": -0.44, "N15 1s": -0.31, "Si187 2p": -0.68, "N244 1s": -0.44, "N171 1s": -0.35, "Ga30 2p": -0.51, "N274 1s": -0.34, "Ga22 2p": -0.26, "Si192 2p": -0.44}}], "agreement_of_the_functionals_on_the_changes": {"margin": 0.1, "all methods": {"on_each_atom's_sign": {"agree": 6, "disagree": 0}, "on_each_pair's_order": {"agree": 14, "disagree": 0, "too_close_to_tell": 1}}, "r²SCAN against HSE06": {"on_each_atom's_sign": {"agree": 6, "disagree": 0}, "on_each_pair's_order": {"agree": 14, "disagree": 0, "too_close_to_tell": 1}, "mean_difference": -0.00167, "mean_absolute_difference_as_percent_of_the_mean_size": 2.6, "mean_absolute_difference_in_changes_between_atoms_as_percent_of_their_mean_size": 2.6}, "PBEsol against HSE06": {"on_each_atom's_sign": {"agree": 6, "disagree": 0}, "on_each_pair's_order": {"agree": 14, "disagree": 0, "too_close_to_tell": 1}, "mean_difference": -0.00667, "mean_absolute_difference_as_percent_of_the_mean_size": 8.7, "mean_absolute_difference_in_changes_between_atoms_as_percent_of_their_mean_size": 8.8}}, "median minutes for one hole on 32 CPUs, with each functional starting from the last one's orbitals": {"PBEsol": 5.8, "r²SCAN": 6.3, "HSE06": 48.4}, "run_times": ["single points of the ground state in VASP, in PBEsol, then r²SCAN, then HSE06, 3 runs (292 to 293 atoms): 4,368 to 8,676 s each on 32 vCPUs (AMD EPYC, Intel Xeon).", "single points with a core hole in VASP, in PBEsol, then r²SCAN, then HSE06, 16 runs (292 to 293 atoms): 1,924 to 5,389 s each on 32 vCPUs (AMD EPYC, Intel Xeon)."]}